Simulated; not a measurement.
{"material": "amorphous Mg₀.₈Ti₀.₂O₀.₈₇N₀.₂₂ on GaSb", "family": "amorphous insulators on silicon, germanium and other cubic channels", "design": {"channel": "GaSb", "host": "Mg", "guest": "Ti", "share": 0.2, "nitrogen": 0.2}, "what": "one periodic stack of amorphous Mg₀.₈Ti₀.₂O₀.₈₇N₀.₂₂ and GaSb(001), with two interfaces", "formula": "Ga48Mg73Ti18N22O88Sb40", "method": "A stack is periodic, with two abrupt interfaces on GaSb(001), and has no native oxide, interlayer, hydrogen or fixed charge. Both of the channel's faces end in Ga. The insulator has just enough extra anions to take the electrons of the faces' cut bonds. The insulator was melted and quenched between the faces by the learned potential PET-MAD, with every mass set to 25 u, under restraints that keep the channel whole, its back bonds free of anions, the anions apart and the film unpolarised. Then r²SCAN relaxed it for up to about eight steps at one k-point, with the channel's inner planes held, and lined up the two sides by the potentials at their atoms. The insulator's edges are medians over 6 cells of the glass alone, which PET-MAD quenched and r²SCAN relaxed. They are from PBE0 with 1/ε∞ of exact exchange, in one snapshot of PET-MAD's zero-point and 300 K vibrations. The channel's edges are HSE06's at r²SCAN's lattice, with the valence edge raised as spin–orbit coupling raises r²SCAN's. The code is our DFT code, but for the channel's lattice and spin–orbit shift and the glass's ε∞, which are VASP's.", "check_against_measurements": {"summary": "This method failed its check, against internal photoemission from one group on 12 channels and photoemission from seven groups on silicon. Between channels, a change in the insulator's conduction edge over the channel's valence edge was 0.68 eV off (root mean square), where 0.5 was allowed and predicting no change gives 0.70. A change of insulator was 0.69 eV off for electrons, against 0.64, and 0.87 for holes, against 0.92. Without silica, both were about twice as far off as predicting no change. Against internal photoemission, the conduction edges of insulators other than silica lay 0.5 eV too low on silicon, on average, and 0.5 eV too high on germanium. Barriers for holes were 0.7 eV too high on average, and Al₂O₃'s and HfO₂'s on silicon 0.9 to 2.3 eV too high. Nine of the alloy channels weren't compared, SiGe among them. The channel's gap, which the barrier for electrons subtracts, is unchecked, as are the density, the permittivity and the bonds.", "properties": {}}, "caveats": ["The potential feels no long-range field, and it sets where the ions near the interface end up, and so the interface's dipole. Melting eight pairs again in r²SCAN moved their mean barriers by up to 0.7 eV, and the standard errors leave that out.", "A stack has a gap if r²SCAN gives it over 0.3 eV at its one k-point. The others are averaged in, and the mean is unsound if they are the majority.", "By our own rule, a cell is partly crystallised if its cations' strongest Bragg peak is over half a perfect crystal's. Glassy ones have 0.15 to 0.4 of it, and some lie between.", "The hybrid's gaps of these glasses can miss those of real films by about 2 eV either way. Silica's is 9.9 eV against a measured 8.9 (Afanas'ev and Stesmans, 2000)."], "this_stack": {"electron_barrier_ev": 1.869, "hole_barrier_ev": 2.432, "r2scan_gap_at_one_k_point_ev": 1.087}, "mean_of_all_stacks": {"electron_barrier_ev": 1.686, "hole_barrier_ev": 2.619, "percent_with_a_gap": 100.0}, "partly_crystallised": false, "strongest_bragg_peak_of_the_cations": 0.162, "mean_atom_of_the_channel_faces": {"bonds_to_insulator_anions": 1.938, "bonds_to_insulator_cations": 0.562, "bonds_along_the_face": 0.0, "share_with_under_four_bonds": 0.062}, "largest_force_left_ev_angstrom": 0.051, "quench_ps": 14.1, "structure_from_learned_potential": {"lattice_angstrom": [[12.272, 0.0, 0.0], [0.0, 12.272, 0.0], [0.0, 0.0, 33.907]], "sites_fractional": [["Ga", 0.9958, 0.9917, 0.4489], ["Ga", 0.2623, 0.2805, 0.4588], ["Ga", 0.0264, 0.5183, 0.4581], ["Ga", 0.2093, 0.7102, 0.4583], ["Ga", 0.542, 0.02, 0.4554], ["Ga", 0.7312, 0.2332, 0.4544], ["Ga", 0.4529, 0.4457, 0.4498], ["Ga", 0.7819, 0.7964, 0.4499], ["Sb", 0.1227, 0.3754, 0.4091], ["Sb", 0.3768, 0.1255, 0.4151], ["Sb", 0.1302, 0.8664, 0.4081], ["Sb", 0.3808, 0.6294, 0.4139], ["Sb", 0.6214, 0.3716, 0.4087], ["Sb", 0.8794, 0.1339, 0.4083], ["Sb", 0.6312, 0.8834, 0.404], ["Sb", 0.8784, 0.6266, 0.4129], ["Ga", 0.0028, 0.2529, 0.3619], ["Ga", 0.256, 0.0022, 0.3651], ["Ga", 0.9986, 0.7471, 0.3631], ["Ga", 0.2521, 0.5035, 0.3646], ["Ga", 0.4946, 0.2449, 0.3636], ["Ga", 0.7576, 0.0073, 0.3612], ["Ga", 0.502, 0.7503, 0.3628], ["Ga", 0.751, 0.5037, 0.3647], ["Sb", 0.125, 0.125, 0.3167], ["Sb", 0.375, 0.375, 0.3167], ["Sb", 0.125, 0.625, 0.3167], ["Sb", 0.375, 0.875, 0.3167], ["Sb", 0.625, 0.125, 0.3167], ["Sb", 0.875, 0.375, 0.3167], ["Sb", 0.625, 0.625, 0.3167], ["Sb", 0.875, 0.875, 0.3167], ["Ga", 0.0, 0.0, 0.2714], ["Ga", 0.25, 0.25, 0.2714], ["Ga", 0.0, 0.5, 0.2714], ["Ga", 0.25, 0.75, 0.2714], ["Ga", 0.5, 0.0, 0.2714], ["Ga", 0.75, 0.25, 0.2714], ["Ga", 0.5, 0.5, 0.2714], ["Ga", 0.75, 0.75, 0.2714], ["Sb", 0.125, 0.375, 0.2262], ["Sb", 0.375, 0.125, 0.2262], ["Sb", 0.125, 0.875, 0.2262], ["Sb", 0.375, 0.625, 0.2262], ["Sb", 0.625, 0.375, 0.2262], ["Sb", 0.875, 0.125, 0.2262], ["Sb", 0.625, 0.875, 0.2262], ["Sb", 0.875, 0.625, 0.2262], ["Ga", 0.0, 0.25, 0.181], ["Ga", 0.25, 0.0, 0.181], ["Ga", 0.0, 0.75, 0.181], ["Ga", 0.25, 0.5, 0.181], ["Ga", 0.5, 0.25, 0.181], ["Ga", 0.75, 0.0, 0.181], ["Ga", 0.5, 0.75, 0.181], ["Ga", 0.75, 0.5, 0.181], ["Sb", 0.125, 0.125, 0.1357], ["Sb", 0.375, 0.375, 0.1357], ["Sb", 0.125, 0.625, 0.1357], ["Sb", 0.375, 0.875, 0.1357], ["Sb", 0.625, 0.125, 0.1357], ["Sb", 0.875, 0.375, 0.1357], ["Sb", 0.625, 0.625, 0.1357], ["Sb", 0.875, 0.875, 0.1357], ["Ga", 0.9947, 0.0012, 0.0906], ["Ga", 0.2517, 0.2512, 0.0892], ["Ga", 0.0007, 0.5001, 0.0862], ["Ga", 0.2484, 0.7495, 0.0926], ["Ga", 0.4974, 0.005, 0.0886], ["Ga", 0.752, 0.2472, 0.09], ["Ga", 0.5055, 0.4958, 0.0922], ["Ga", 0.7561, 0.7419, 0.0907], ["Sb", 0.1448, 0.3854, 0.0388], ["Sb", 0.371, 0.1288, 0.0421], ["Sb", 0.1108, 0.8601, 0.0493], ["Sb", 0.3827, 0.6287, 0.0503], ["Sb", 0.628, 0.3732, 0.0467], ["Sb", 0.8723, 0.1196, 0.0414], ["Sb", 0.6336, 0.871, 0.0478], ["Sb", 0.8688, 0.6221, 0.0384], ["Ga", 0.0379, 0.2234, 0.0042], ["Ga", 0.2173, 0.0016, 0.0085], ["Ga", 0.9872, 0.7613, 0.9938], ["Ga", 0.3224, 0.49, 0.9955], ["Ga", 0.4953, 0.2708, 0.9979], ["Ga", 0.7819, 0.9432, 0.9968], ["Ga", 0.5255, 0.7302, 0.0037], ["Ga", 0.7108, 0.5176, 0.9947], ["Mg", 0.7126, 0.9138, 0.7833], ["O", 0.8257, 0.1664, 0.8195], ["Mg", 0.5755, 0.4908, 0.6781], ["Mg", 0.1682, 0.8147, 0.8816], ["O", 0.9144, 0.0392, 0.9015], ["N", 0.1075, 0.1336, 0.5982], ["O", 0.7982, 0.7384, 0.9063], ["Ti", 0.5756, 0.3285, 0.7658], ["Mg", 0.9794, 0.0618, 0.9535], ["Mg", 0.8632, 0.3606, 0.5326], ["Mg", 0.753, 0.9772, 0.595], ["Mg", 0.8943, 0.7618, 0.7502], ["Ti", 0.9969, 0.2376, 0.5988], ["O", 0.6149, 0.8238, 0.7476], ["O", 0.7494, 0.2917, 0.5041], ["O", 0.5868, 0.9938, 0.8066], ["O", 0.4639, 0.1569, 0.6614], ["Ti", 0.0162, 0.8012, 0.5851], ["O", 0.4588, 0.9795, 0.9052], ["O", 0.1514, 0.8939, 0.5726], ["O", 0.4779, 0.5128, 0.6345], ["Mg", 0.8893, 0.4436, 0.6432], ["Mg", 0.1063, 0.4323, 0.6779], ["N", 0.0976, 0.6797, 0.5923], ["Mg", 0.3536, 0.2593, 0.5343], ["O", 0.9125, 0.4095, 0.7005], ["N", 0.6082, 0.6239, 0.9764], ["O", 0.2693, 0.1723, 0.9123], ["O", 0.0563, 0.3618, 0.6205], ["O", 0.7078, 0.1754, 0.6703], ["N", 0.7195, 0.361, 0.7717], ["N", 0.5026, 0.727, 0.5376], ["Ti", 0.4404, 0.2753, 0.8381], ["O", 0.9998, 0.8385, 0.878], ["O", 0.7798, 0.7895, 0.8101], ["Mg", 0.0549, 0.198, 0.7129], ["O", 0.2042, 0.3996, 0.9193], ["Mg", 0.8676, 0.8833, 0.915], ["N", 0.1015, 0.0954, 0.8199], ["Mg", 0.0557, 0.9975, 0.7708], ["O", 0.5749, 0.7081, 0.6218], ["Mg", 0.3374, 0.7139, 0.8194], ["O", 0.9192, 0.8952, 0.9733], ["O", 0.3065, 0.4539, 0.7479], ["Mg", 0.9686, 0.0151, 0.6189], ["Mg", 0.3039, 0.0248, 0.7271], ["Ti", 0.331, 0.4531, 0.8023], ["Mg", 0.8481, 0.5344, 0.8061], ["O", 0.3873, 0.6558, 0.6932], ["Mg", 0.0922, 0.1342, 0.5323], ["O", 0.5908, 0.3142, 0.6157], ["Mg", 0.6233, 0.2598, 0.9154], ["Mg", 0.67, 0.6818, 0.768], ["Ti", 0.5749, 0.2206, 0.6896], ["Mg", 0.1177, 0.9226, 0.6916], ["Ti", 0.1049, 0.6178, 0.8377], ["Mg", 0.1187, 0.518, 0.6072], ["O", 0.0436, 0.2915, 0.8719], ["Mg", 0.1735, 0.7947, 0.7628], ["O", 0.3099, 0.6968, 0.7642], ["N", 0.2915, 0.3242, 0.8284], ["Mg", 0.8459, 0.0697, 0.6958], ["O", 0.3169, 0.7562, 0.9006], ["O", 0.0656, 0.0157, 0.4965], ["Ti", 0.609, 0.8298, 0.5261], ["Mg", 0.7139, 0.7158, 0.8569], ["Mg", 0.643, 0.1912, 0.5279], ["N", 0.5787, 0.1679, 0.7404], ["O", 0.1926, 0.9695, 0.8881], ["O", 0.5316, 0.6704, 0.799], ["Mg", 0.1656, 0.3887, 0.8618], ["Mg", 0.4042, 0.8054, 0.4993], ["Ti", 0.3562, 0.6005, 0.6444], ["O", 0.0106, 0.0443, 0.7082], ["N", 0.2691, 0.9786, 0.6677], ["O", 0.1798, 0.7547, 0.698], ["Ti", 0.7393, 0.2192, 0.6168], ["O", 0.2756, 0.9175, 0.9695], ["N", 0.7724, 0.3138, 0.8847], ["Mg", 0.4928, 0.8411, 0.6088], ["N", 0.3536, 0.7252, 0.6149], ["O", 0.0034, 0.7743, 0.5289], ["Mg", 0.0437, 0.9985, 0.8662], ["N", 0.4033, 0.0019, 0.5974], ["Mg", 0.134, 0.548, 0.942], ["Mg", 0.0949, 0.3676, 0.525], ["O", 0.1423, 0.6043, 0.888], ["O", 0.8922, 0.1632, 0.6282], ["O", 0.4885, 0.1773, 0.5421], ["Ti", 0.4745, 0.0982, 0.7799], ["O", 0.3395, 0.1702, 0.7505], ["O", 0.2004, 0.2419, 0.5097], ["Mg", 0.9362, 0.6537, 0.9049], ["Mg", 0.9877, 0.2218, 0.8213], ["O", 0.5621, 0.1813, 0.9623], ["Mg", 0.0906, 0.4219, 0.7695], ["Mg", 0.4984, 0.0187, 0.5496], ["O", 0.8197, 0.3546, 0.5951], ["Mg", 0.2116, 0.2553, 0.6259], ["O", 0.1743, 0.2821, 0.6812], ["N", 0.3615, 0.3794, 0.4856], ["O", 0.7422, 0.79, 0.504], ["O", 0.6551, 0.5651, 0.5728], ["Ti", 0.4128, 0.0105, 0.6518], ["O", 0.9921, 0.2376, 0.951], ["Mg", 0.652, 0.7663, 0.9364], ["Mg", 0.8785, 0.873, 0.521], ["Ti", 0.867, 0.8135, 0.6567], ["Mg", 0.749, 0.6027, 0.7004], ["O", 0.5489, 0.3614, 0.7093], ["O", 0.5951, 0.6103, 0.7164], ["O", 0.4129, 0.8455, 0.8377], ["O", 0.6504, 0.1092, 0.8913], ["N", 0.4991, 0.8957, 0.6704], ["Mg", 0.0774, 0.7012, 0.6573], ["Mg", 0.4829, 0.1844, 0.6015], ["Ti", 0.7564, 0.4604, 0.8962], ["O", 0.7073, 0.9251, 0.9496], ["O", 0.487, 0.5511, 0.8994], ["O", 0.7515, 0.0047, 0.7386], ["O", 0.8692, 0.7428, 0.6086], ["O", 0.2815, 0.5989, 0.958], ["Mg", 0.3252, 0.5907, 0.8983], ["O", 0.1027, 0.5249, 0.7275], ["O", 0.4808, 0.7937, 0.9559], ["N", 0.3962, 0.1232, 0.8287], ["Mg", 0.4547, 0.6341, 0.7472], ["Ti", 0.5168, 0.6226, 0.5774], ["O", 0.9551, 0.6309, 0.8388], ["O", 0.9706, 0.4663, 0.5077], ["Ti", 0.8578, 0.3506, 0.7463], ["Mg", 0.2225, 0.191, 0.792], ["N", 0.8285, 0.6085, 0.7521], ["O", 0.0054, 0.552, 0.6536], ["Mg", 0.2253, 0.0008, 0.6066], ["O", 0.8991, 0.9449, 0.5716], ["Mg", 0.726, 0.6615, 0.6166], ["Mg", 0.7474, 0.1437, 0.7672], ["O", 0.2531, 0.7854, 0.5077], ["O", 0.5786, 0.2255, 0.8125], ["O", 0.1863, 0.9435, 0.7469], ["Mg", 0.2421, 0.7586, 0.5744], ["Mg", 0.9613, 0.5729, 0.7121], ["O", 0.9871, 0.2584, 0.544], ["O", 0.174, 0.7452, 0.8254], ["O", 0.4802, 0.2998, 0.8887], ["Mg", 0.5905, 0.9628, 0.7183], ["O", 0.7145, 0.5474, 0.8497], ["Mg", 0.1315, 0.2478, 0.9207], ["Ti", 0.5361, 0.505, 0.9462], ["O", 0.8843, 0.9003, 0.4643], ["Ti", 0.4499, 0.8332, 0.8892], ["Mg", 0.7263, 0.2924, 0.8281], ["O", 0.9479, 0.7422, 0.6962], ["Mg", 0.5349, 0.0535, 0.8573], ["N", 0.6708, 0.4357, 0.9434], ["Mg", 0.5798, 0.7516, 0.682], ["Mg", 0.9291, 0.332, 0.9083], ["Mg", 0.2412, 0.604, 0.7215], ["O", 0.003, 0.842, 0.779], ["O", 0.4157, 0.5154, 0.5596], ["N", 0.4264, 0.3966, 0.9709], ["Mg", 0.3485, 0.3127, 0.9226], ["N", 0.5128, 0.9278, 0.4986], ["O", 0.7335, 0.5147, 0.6515], ["Mg", 0.8, 0.128, 0.8758], ["O", 0.1274, 0.274, 0.7573], ["O", 0.5848, 0.7769, 0.8831], ["O", 0.0268, 0.8693, 0.6398], ["O", 0.3481, 0.5671, 0.8405], ["Mg", 0.3024, 0.0179, 0.9269], ["O", 0.9399, 0.3908, 0.7902], ["N", 0.4831, 0.412, 0.8027], ["Mg", 0.6833, 0.4385, 0.6029], ["O", 0.6391, 0.1237, 0.4738], ["O", 0.6223, 0.9027, 0.5731], ["O", 0.0305, 0.6726, 0.9534], ["O", 0.1652, 0.4815, 0.5539], ["Mg", 0.5012, 0.8551, 0.7892], ["O", 0.8788, 0.2079, 0.7352], ["O", 0.897, 0.4929, 0.9107], ["Mg", 0.2719, 0.3031, 0.7261], ["Mg", 0.1248, 0.8803, 0.5158], ["Mg", 0.4416, 0.3999, 0.5987], ["Mg", 0.0646, 0.6116, 0.533], ["Mg", 0.9364, 0.7929, 0.828], ["Mg", 0.5262, 0.5503, 0.8396], ["Mg", 0.2924, 0.5061, 0.5208], ["O", 0.2293, 0.5207, 0.6514], ["Mg", 0.5909, 0.0359, 0.9381], ["O", 0.8251, 0.9579, 0.6507], ["Mg", 0.3218, 0.767, 0.9596], ["O", 0.4406, 0.9733, 0.7521], ["O", 0.1122, 0.0943, 0.9854], ["O", 0.344, 0.279, 0.5937], ["N", 0.1487, 0.5893, 0.4807], ["O", 0.1495, 0.4908, 0.816], ["Mg", 0.3257, 0.8092, 0.6759], ["O", 0.7405, 0.7435, 0.6718], ["N", 0.6884, 0.1273, 0.5823], ["Mg", 0.2453, 0.094, 0.8582]]}, "structure_after_r2scan": {"lattice_angstrom": [[12.272, 0.0, 0.0], [0.0, 12.272, 0.0], [0.0, 0.0, 33.907]], "sites_fractional": [["Ga", 0.9914, 0.9935, 0.4467], ["Ga", 0.2601, 0.2847, 0.457], ["Ga", 0.0208, 0.5214, 0.4561], ["Ga", 0.2026, 0.7134, 0.4563], ["Ga", 0.5357, 0.0242, 0.4528], ["Ga", 0.7253, 0.2347, 0.453], ["Ga", 0.4515, 0.45, 0.4488], ["Ga", 0.7767, 0.8007, 0.4472], ["Sb", 0.1195, 0.3785, 0.4082], ["Sb", 0.3723, 0.1293, 0.4142], ["Sb", 0.1259, 0.8676, 0.4065], ["Sb", 0.3789, 0.633, 0.4136], ["Sb", 0.6177, 0.373, 0.4076], ["Sb", 0.8772, 0.1383, 0.4079], ["Sb", 0.6277, 0.8878, 0.4022], ["Sb", 0.874, 0.6298, 0.4122], ["Ga", 0.0028, 0.2537, 0.3611], ["Ga", 0.2548, 0.0019, 0.3645], ["Ga", 0.9963, 0.7459, 0.3622], ["Ga", 0.2517, 0.5043, 0.3644], ["Ga", 0.4934, 0.2447, 0.3628], ["Ga", 0.7589, 0.0092, 0.3607], ["Ga", 0.5016, 0.7505, 0.3624], ["Ga", 0.7503, 0.5037, 0.3643], ["Sb", 0.125, 0.125, 0.3167], ["Sb", 0.375, 0.375, 0.3167], ["Sb", 0.125, 0.625, 0.3167], ["Sb", 0.375, 0.875, 0.3167], ["Sb", 0.625, 0.125, 0.3167], ["Sb", 0.875, 0.375, 0.3167], ["Sb", 0.625, 0.625, 0.3167], ["Sb", 0.875, 0.875, 0.3167], ["Ga", 0.0, 0.0, 0.2714], ["Ga", 0.25, 0.25, 0.2714], ["Ga", 0.0, 0.5, 0.2714], ["Ga", 0.25, 0.75, 0.2714], ["Ga", 0.5, 0.0, 0.2714], ["Ga", 0.75, 0.25, 0.2714], ["Ga", 0.5, 0.5, 0.2714], ["Ga", 0.75, 0.75, 0.2714], ["Sb", 0.125, 0.375, 0.2262], ["Sb", 0.375, 0.125, 0.2262], ["Sb", 0.125, 0.875, 0.2262], ["Sb", 0.375, 0.625, 0.2262], ["Sb", 0.625, 0.375, 0.2262], ["Sb", 0.875, 0.125, 0.2262], ["Sb", 0.625, 0.875, 0.2262], ["Sb", 0.875, 0.625, 0.2262], ["Ga", 0.0, 0.25, 0.181], ["Ga", 0.25, 0.0, 0.181], ["Ga", 0.0, 0.75, 0.181], ["Ga", 0.25, 0.5, 0.181], ["Ga", 0.5, 0.25, 0.181], ["Ga", 0.75, 0.0, 0.181], ["Ga", 0.5, 0.75, 0.181], ["Ga", 0.75, 0.5, 0.181], ["Sb", 0.125, 0.125, 0.1357], ["Sb", 0.375, 0.375, 0.1357], ["Sb", 0.125, 0.625, 0.1357], ["Sb", 0.375, 0.875, 0.1357], ["Sb", 0.625, 0.125, 0.1357], ["Sb", 0.875, 0.375, 0.1357], ["Sb", 0.625, 0.625, 0.1357], ["Sb", 0.875, 0.875, 0.1357], ["Ga", 0.9937, 0.001, 0.0901], ["Ga", 0.2513, 0.2516, 0.0888], ["Ga", 0.0006, 0.5004, 0.0852], ["Ga", 0.2481, 0.749, 0.0919], ["Ga", 0.4975, 0.0053, 0.0884], ["Ga", 0.7519, 0.2475, 0.0893], ["Ga", 0.5055, 0.4964, 0.0918], ["Ga", 0.7549, 0.7424, 0.0901], ["Sb", 0.1433, 0.3839, 0.0373], ["Sb", 0.3702, 0.1283, 0.0415], ["Sb", 0.1087, 0.8588, 0.0487], ["Sb", 0.3812, 0.6276, 0.0491], ["Sb", 0.6258, 0.372, 0.0456], ["Sb", 0.8716, 0.1194, 0.0401], ["Sb", 0.6319, 0.871, 0.0466], ["Sb", 0.8661, 0.6215, 0.0369], ["Ga", 0.0362, 0.2222, 0.0021], ["Ga", 0.2157, 0.0009, 0.0085], ["Ga", 0.9851, 0.7618, 0.9925], ["Ga", 0.3175, 0.4884, 0.9945], ["Ga", 0.4919, 0.2707, 0.9965], ["Ga", 0.78, 0.9453, 0.9954], ["Ga", 0.5222, 0.7308, 0.0028], ["Ga", 0.7063, 0.5168, 0.9937], ["Mg", 0.7073, 0.9184, 0.7831], ["O", 0.8223, 0.1655, 0.8174], ["Mg", 0.5722, 0.4892, 0.6747], ["Mg", 0.1647, 0.8127, 0.8808], ["O", 0.9105, 0.0386, 0.9003], ["N", 0.1023, 0.1359, 0.5949], ["O", 0.7933, 0.7368, 0.9065], ["Ti", 0.5676, 0.3275, 0.7636], ["Mg", 0.9797, 0.0584, 0.9522], ["Mg", 0.8581, 0.3637, 0.5302], ["Mg", 0.7417, 0.9816, 0.5923], ["Mg", 0.8832, 0.769, 0.7469], ["Ti", 0.9942, 0.2413, 0.5957], ["O", 0.6124, 0.8268, 0.7478], ["O", 0.7423, 0.2948, 0.5023], ["O", 0.5788, 0.9959, 0.8055], ["O", 0.4606, 0.1598, 0.6577], ["Ti", 0.0078, 0.8036, 0.5825], ["O", 0.4536, 0.9802, 0.9031], ["O", 0.1429, 0.8965, 0.5703], ["O", 0.4712, 0.5169, 0.6325], ["Mg", 0.8768, 0.4514, 0.6404], ["Mg", 0.1011, 0.4342, 0.6743], ["N", 0.0878, 0.6825, 0.5896], ["Mg", 0.3481, 0.2657, 0.5324], ["O", 0.887, 0.4202, 0.6977], ["N", 0.6047, 0.6239, 0.9759], ["O", 0.2663, 0.1715, 0.9103], ["O", 0.0598, 0.3625, 0.6172], ["O", 0.7035, 0.1845, 0.668], ["N", 0.712, 0.3549, 0.7695], ["N", 0.4952, 0.7284, 0.5322], ["Ti", 0.4332, 0.2772, 0.836], ["O", 0.9952, 0.8363, 0.877], ["O", 0.7769, 0.8002, 0.812], ["Mg", 0.0476, 0.1979, 0.7127], ["O", 0.2011, 0.3994, 0.9177], ["Mg", 0.862, 0.8825, 0.9141], ["N", 0.0985, 0.091, 0.8188], ["Mg", 0.0528, 0.9948, 0.7694], ["O", 0.5656, 0.7129, 0.6165], ["Mg", 0.3327, 0.7118, 0.8159], ["O", 0.9171, 0.8958, 0.9719], ["O", 0.2982, 0.4525, 0.7452], ["Mg", 0.9587, 0.0188, 0.6151], ["Mg", 0.2978, 0.0243, 0.7254], ["Ti", 0.3257, 0.4554, 0.7995], ["Mg", 0.8435, 0.5421, 0.8029], ["O", 0.3812, 0.6646, 0.6896], ["Mg", 0.0884, 0.1382, 0.5294], ["O", 0.5853, 0.3218, 0.6107], ["Mg", 0.6183, 0.2618, 0.9137], ["Mg", 0.6584, 0.681, 0.7648], ["Ti", 0.5692, 0.2203, 0.688], ["Mg", 0.11, 0.9244, 0.6892], ["Ti", 0.1, 0.6195, 0.8362], ["Mg", 0.1139, 0.5212, 0.6044], ["O", 0.0395, 0.2944, 0.869], ["Mg", 0.1647, 0.7917, 0.7597], ["O", 0.2971, 0.689, 0.7614], ["N", 0.2854, 0.3285, 0.8261], ["Mg", 0.8416, 0.0705, 0.6942], ["O", 0.313, 0.7565, 0.9002], ["O", 0.062, 0.0195, 0.4938], ["Ti", 0.599, 0.8347, 0.5225], ["Mg", 0.712, 0.7181, 0.8566], ["Mg", 0.6357, 0.1937, 0.526], ["N", 0.5717, 0.1655, 0.7383], ["O", 0.1866, 0.9675, 0.8884], ["O", 0.518, 0.6705, 0.7954], ["Mg", 0.1613, 0.3943, 0.8601], ["Mg", 0.3951, 0.805, 0.494], ["Ti", 0.3504, 0.6057, 0.6411], ["O", 0.0048, 0.0441, 0.707], ["N", 0.2611, 0.9817, 0.6653], ["O", 0.1697, 0.7555, 0.6945], ["Ti", 0.7338, 0.2258, 0.6142], ["O", 0.2732, 0.9168, 0.9692], ["N", 0.768, 0.3162, 0.8821], ["Mg", 0.4823, 0.8459, 0.6052], ["N", 0.3452, 0.7282, 0.611], ["O", 0.9949, 0.7775, 0.5261], ["Mg", 0.0391, 0.9961, 0.8655], ["N", 0.3933, 0.004, 0.5946], ["Mg", 0.1325, 0.5483, 0.9409], ["Mg", 0.0906, 0.3716, 0.5221], ["O", 0.1373, 0.6022, 0.8865], ["O", 0.8866, 0.1689, 0.6242], ["O", 0.4803, 0.1791, 0.5388], ["Ti", 0.4686, 0.097, 0.778], ["O", 0.3322, 0.1699, 0.7486], ["O", 0.1964, 0.2461, 0.5073], ["Mg", 0.9333, 0.655, 0.9037], ["Mg", 0.9863, 0.2176, 0.8194], ["O", 0.5578, 0.1822, 0.9602], ["Mg", 0.0841, 0.4236, 0.7675], ["Mg", 0.482, 0.0212, 0.5455], ["O", 0.8153, 0.3619, 0.5918], ["Mg", 0.206, 0.2584, 0.624], ["O", 0.1656, 0.283, 0.68], ["N", 0.3572, 0.3841, 0.4835], ["O", 0.7327, 0.7959, 0.5009], ["O", 0.6488, 0.5711, 0.568], ["Ti", 0.4049, 0.0138, 0.6491], ["O", 0.9908, 0.2364, 0.9487], ["Mg", 0.6462, 0.7665, 0.9356], ["Mg", 0.8693, 0.8753, 0.5185], ["Ti", 0.8564, 0.8185, 0.6535], ["Mg", 0.7411, 0.6115, 0.6967], ["O", 0.5442, 0.3614, 0.707], ["O", 0.586, 0.612, 0.7125], ["O", 0.4058, 0.8437, 0.8361], ["O", 0.6463, 0.1108, 0.8895], ["N", 0.4909, 0.8975, 0.6672], ["Mg", 0.0653, 0.7027, 0.6545], ["Mg", 0.481, 0.1877, 0.5985], ["Ti", 0.7522, 0.4624, 0.8938], ["O", 0.705, 0.9266, 0.9482], ["O", 0.4841, 0.5517, 0.8982], ["O", 0.7489, 0.0062, 0.7371], ["O", 0.8604, 0.7463, 0.6057], ["O", 0.2803, 0.5981, 0.9567], ["Mg", 0.3224, 0.5918, 0.8969], ["O", 0.0925, 0.5234, 0.7244], ["O", 0.4791, 0.7949, 0.9549], ["N", 0.3888, 0.1252, 0.8266], ["Mg", 0.4444, 0.6335, 0.7434], ["Ti", 0.5098, 0.6266, 0.5725], ["O", 0.9504, 0.633, 0.8366], ["O", 0.9649, 0.4702, 0.5055], ["Ti", 0.8487, 0.3546, 0.7438], ["Mg", 0.2195, 0.1916, 0.7916], ["N", 0.8164, 0.6175, 0.7498], ["O", 0.998, 0.5516, 0.6507], ["Mg", 0.2173, 0.0037, 0.6042], ["O", 0.8873, 0.9496, 0.5684], ["Mg", 0.7167, 0.667, 0.6124], ["Mg", 0.7456, 0.1471, 0.764], ["O", 0.2447, 0.7872, 0.5059], ["O", 0.57, 0.2261, 0.8103], ["O", 0.1815, 0.9404, 0.7445], ["Mg", 0.2328, 0.7612, 0.5709], ["Mg", 0.9505, 0.5742, 0.7103], ["O", 0.9829, 0.2622, 0.5409], ["O", 0.1698, 0.7463, 0.8243], ["O", 0.4753, 0.3009, 0.8864], ["Mg", 0.5843, 0.9582, 0.716], ["O", 0.7093, 0.55, 0.8478], ["Mg", 0.129, 0.2483, 0.9177], ["Ti", 0.5315, 0.5063, 0.9454], ["O", 0.8789, 0.9039, 0.4619], ["Ti", 0.4451, 0.8334, 0.8875], ["Mg", 0.7202, 0.2897, 0.826], ["O", 0.9356, 0.7434, 0.6926], ["Mg", 0.5284, 0.0584, 0.856], ["N", 0.6656, 0.4372, 0.9412], ["Mg", 0.5644, 0.7484, 0.676], ["Mg", 0.9255, 0.3325, 0.9063], ["Mg", 0.2309, 0.6026, 0.7171], ["O", 0.9984, 0.839, 0.776], ["O", 0.4094, 0.5176, 0.5568], ["N", 0.4228, 0.3963, 0.9696], ["Mg", 0.3456, 0.3122, 0.9215], ["N", 0.501, 0.9303, 0.4949], ["O", 0.7241, 0.5227, 0.647], ["Mg", 0.7963, 0.1271, 0.8741], ["O", 0.1191, 0.273, 0.7576], ["O", 0.5798, 0.7766, 0.8815], ["O", 0.0166, 0.873, 0.6369], ["O", 0.3434, 0.5674, 0.8391], ["Mg", 0.2972, 0.0182, 0.9267], ["O", 0.9311, 0.4025, 0.786], ["N", 0.477, 0.4139, 0.7998], ["Mg", 0.6782, 0.4446, 0.5978], ["O", 0.6359, 0.1235, 0.4721], ["O", 0.6104, 0.9083, 0.5693], ["O", 0.0288, 0.6734, 0.952], ["O", 0.16, 0.4861, 0.551], ["Mg", 0.4968, 0.8557, 0.7882], ["O", 0.8764, 0.2123, 0.7322], ["O", 0.892, 0.4938, 0.9088], ["Mg", 0.2632, 0.302, 0.7249], ["Mg", 0.1165, 0.8831, 0.5136], ["Mg", 0.4377, 0.4035, 0.5965], ["Mg", 0.0559, 0.6146, 0.5303], ["Mg", 0.9333, 0.7947, 0.826], ["Mg", 0.5191, 0.5528, 0.8377], ["Mg", 0.2865, 0.5114, 0.5177], ["O", 0.2233, 0.5262, 0.6496], ["Mg", 0.5872, 0.0367, 0.9364], ["O", 0.8163, 0.9639, 0.6479], ["Mg", 0.3202, 0.7668, 0.9591], ["O", 0.4349, 0.972, 0.7503], ["O", 0.1115, 0.0934, 0.9842], ["O", 0.3394, 0.283, 0.5919], ["N", 0.144, 0.5912, 0.4782], ["O", 0.144, 0.4943, 0.8133], ["Mg", 0.3145, 0.813, 0.6729], ["O", 0.7276, 0.7512, 0.6678], ["N", 0.6802, 0.1328, 0.5808], ["Mg", 0.243, 0.0863, 0.8565]]}, "definitions": "The barrier for holes is the channel's valence edge less the insulator's, and that for electrons is the insulator's conduction edge less the channel's. By our own rule, the glass's valence edge passes over one filled level for every 20 anions, which in oxides usually puts it 0.2 to 0.7 eV under the highest, and with nitrogen can put it further. Its conduction edge passes over up to as many empty levels that are spread over fewer than ten atoms.", "run_times": ["r²SCAN and HSE06 on the channel's crystal in our DFT code (8 atoms): 64 s on 16 vCPUs (AMD EPYC).", "melt, quench and vibrations of the glass with PET-MAD, 6 runs (126 atoms): 1,205 to 3,466 s each on 4 vCPUs (AMD EPYC, Intel Xeon).", "r²SCAN relaxation of the glass in our DFT code, 6 runs (126 atoms): 212 to 1,013 s each on 16 vCPUs (AMD EPYC, Intel Xeon).", "levels of the glass in our DFT code, once with HSE06 and twice with dielectric-dependent PBE0, 6 runs (126 atoms): 487 to 698 s each on 16 vCPUs (AMD EPYC, Intel Xeon).", "melt and quench of the insulator on the channel with PET-MAD, 10 runs (289 atoms): 868 to 2,065 s each on 16 vCPUs (AMD EPYC, Intel Xeon).", "r²SCAN relaxation of the stack in our DFT code, 10 runs (289 atoms): 389 to 1,651 s each on 16 vCPUs (AMD EPYC, Intel Xeon)."]}